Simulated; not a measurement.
{"formula": "Tl6Te3S", "space_group": "C2/m", "property": "Bader charges", "method": {"name": "r²SCAN+rVV10, with Bader's analysis of the density", "program": "our DFT code", "known_error": "In our tests on over 100 crystals, our DFT code's and VASP's mean charges of an element differed by 0.01 e in the median, and by about 0.3 e at most, in perchlorates, where our DFT code's match a calculation with all the electrons."}, "notes": ["Sites are numbered by element in the order of the structure's list, and are given only where an element's atoms differ by 0.05 e or more.", "A Bader charge is not an oxidation state: in a salt it's usually smaller, and in an alloy it also counts how the atoms share the space.", "Our own script averages the atoms' charges, and gives any maximum of the density on a bond between two like atoms of a non-metal or metalloid to those atoms.", "Electrons between the atoms, as in an electride, count as an atom's unless the density has a maximum there.", "The values leave out spin–orbit coupling."], "caution": "The crystal's structure or ground state is in some doubt; see the notes after the results.", "values": {"mean_charges_e": {"Tl": 0.42, "Te": -0.52, "S": -0.93}, "charges_of_unlike_sites_e": {"Te1": -0.33, "Te2": -0.62}, "mean_basin_volumes_Å3": {"Tl": 30.1, "Te": 38.4, "S": 27.3}}, "structure": {"cell": {"a": 14.64, "b": 6.932, "c": 6.624, "beta": 105.86}, "sites": [["Tl", "4i", 0.3785, 0, 0.7661], ["Tl", "8j", 0.1452, 0.2522, 0.7732], ["Te", "2a", 0, 0, 0], ["Te", "4i", 0.168, 0, 0.381], ["S", "2d", 0, 0.5, 0.5]], "relaxed_in": "r²SCAN+rVV10", "starting_structure": "a calculated one from the Alexandria database"}, "ground_state": {"method": "r²SCAN+rVV10", "program": "our DFT code", "energy_above_hull_meV_per_atom": 41, "magnetic_order": "none"}, "notes_on_the_results": {"notes": ["The remaining notes are on the crystal's structure and ground state.", "The ground state's bands, in r²SCAN+rVV10, touch or overlap only slightly, and that functional can close a real gap."]}, "run_times": {"this_property": ["Our DFT code, r²SCAN+rVV10 single point with Bader charges (10 atoms, 270 k-points): 25 s on 16 vCPUs (Intel Xeon)."]}}